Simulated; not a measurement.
{"formula": "Li4Ca2MgSi2N6", "space_group": "C2/m", "property": "Raman spectrum", "method": {"name": "harmonic modes at Γ, from force constants, Born charges and Raman tensors by perturbation theory in r²SCAN, with Placzek's formula for a powder's areas at 532 nm and 300 K, off resonance", "program": "The DFT code, with our own scripts for the modes, their symmetries and their areas", "known_error": "In our tests on 40 insulators, half of 110 measured Raman lines were met within 1.4%, and nine in ten within 7%; the line of largest area was the one that is measured strongest in 8 of 10 crystals (whose spectra we took from memory), and no efficiency was set against a measured one."}, "notes": ["Strongest means of largest area. Widths aren't calculated, and a narrow line may stand taller.", "Only a few kinds of bond are examined in naming a mode's motion, so it may also stretch others.", "The remaining notes are on the crystal's structure and ground state.", "The gap in r²SCAN is typically 20 to 30% too narrow, by our tests."], "caution": "Some of these results are doubtful; see the notes after them.", "values": {"lines_allowed_by_symmetry": 21, "strongest_line_cm-1": 601, "strongest_line_percent_of_area": 13, "strongest_line_efficiency_1e-9_per_cm_per_sr": 46, "total_efficiency_1e-9_per_cm_per_sr": 360, "lines": [{"frequency_cm-1": 180, "symmetry": "Bg", "area_percent_of_strongest": 82, "kinetic_energy_and_motion": "Ca 77%, Li 22%"}, {"frequency_cm-1": 236, "symmetry": "Ag", "area_percent_of_strongest": 37, "kinetic_energy_and_motion": "Ca 73%, Si 15%"}, {"frequency_cm-1": 242, "symmetry": "Bg", "area_percent_of_strongest": 39, "kinetic_energy_and_motion": "Ca 61%, Si 16%"}, {"frequency_cm-1": 303, "symmetry": "Bg", "area_percent_of_strongest": 3, "kinetic_energy_and_motion": "N 60%, Ca 20%, Si 17%; turns Si₂N₆ groups"}, {"frequency_cm-1": 318, "symmetry": "Ag", "area_percent_of_strongest": 23, "kinetic_energy_and_motion": "N 50%, Si 26%, Ca 21%; turns Si₂N₆ groups"}, {"frequency_cm-1": 339, "symmetry": "Bg", "area_percent_of_strongest": 6, "kinetic_energy_and_motion": "N 82%; turns Si₂N₆ groups"}, {"frequency_cm-1": 358, "symmetry": "Bg", "area_percent_of_strongest": 38, "kinetic_energy_and_motion": "Li 63%, Ca 22%"}, {"frequency_cm-1": 407, "symmetry": "Bg", "area_percent_of_strongest": 12, "kinetic_energy_and_motion": "Li 60%, N 37%"}, {"frequency_cm-1": 421, "symmetry": "Ag", "area_percent_of_strongest": 9, "kinetic_energy_and_motion": "N 39%, Li 36%, Si 23%; bends Si₂N₆ groups"}, {"frequency_cm-1": 446, "symmetry": "Bg", "area_percent_of_strongest": 7, "kinetic_energy_and_motion": "N 63%, Li 29%; bends Si₂N₆ groups"}, {"frequency_cm-1": 453, "symmetry": "Ag", "area_percent_of_strongest": 30, "kinetic_energy_and_motion": "Li 74%, N 21%"}, {"frequency_cm-1": 465, "symmetry": "Ag", "area_percent_of_strongest": 7, "kinetic_energy_and_motion": "Li 54%, N 34%"}, {"frequency_cm-1": 472, "symmetry": "Bg", "area_percent_of_strongest": 25, "kinetic_energy_and_motion": "N 48%, Li 37%"}, {"frequency_cm-1": 514, "symmetry": "Ag", "area_percent_of_strongest": 50, "kinetic_energy_and_motion": "Li 67%, N 17%, Si 16%"}, {"frequency_cm-1": 532, "symmetry": "Bg", "area_percent_of_strongest": 7, "kinetic_energy_and_motion": "Li 69%, N 24%"}, {"frequency_cm-1": 566, "symmetry": "Ag", "area_percent_of_strongest": 81, "kinetic_energy_and_motion": "Li 51%, Si 32%, N 17%"}, {"frequency_cm-1": 601, "symmetry": "Ag", "area_percent_of_strongest": 100, "kinetic_energy_and_motion": "N 64%, Si 34%; bends Si₂N₆ groups"}, {"frequency_cm-1": 636, "symmetry": "Ag", "area_percent_of_strongest": 18, "kinetic_energy_and_motion": "N 90%"}, {"frequency_cm-1": 736, "symmetry": "Ag", "area_percent_of_strongest": 40, "kinetic_energy_and_motion": "N 91%; stretches Si–N symmetrically"}, {"frequency_cm-1": 788, "symmetry": "Bg", "area_percent_of_strongest": 83, "kinetic_energy_and_motion": "N 61%, Si 37%; stretches Si–N antisymmetrically"}, {"frequency_cm-1": 839, "symmetry": "Ag", "area_percent_of_strongest": 86, "kinetic_energy_and_motion": "N 72%, Si 28%; stretches Si–N symmetrically"}], "optical_modes_by_where_symmetry_allows_them": {"Raman": "11Ag + 10Bg", "infrared": "9Au + 12Bu"}, "mean_electronic_permittivity": 4.44}, "structure": {"cell": {"a": 5.876, "b": 9.774, "c": 5.597, "beta": 94.88}, "sites": [["Li", "8j", 0.1611, 0.1711, 0.6244], ["Ca", "4g", 0, 0.3221, 0], ["Mg", "2a", 0, 0, 0], ["Si", "4i", 0.3213, 0, 0.3674], ["N", "4i", 0.378, 0, 0.6873], ["N", "8j", 0.1776, 0.1442, 0.2521]], "relaxed_in": "r²SCAN", "starting_structure": "a calculated one from the Materials Project"}, "ground_state": {"method": "r²SCAN", "program": "dft", "energy_above_hull_meV_per_atom": 0, "magnetic_order": "none"}, "notes_on_the_results": {"notes": ["The line at 839 cm⁻¹ is 86% as strong as the strongest, so a small error could make them change places.", "In the vibration at 601 cm⁻¹, with the largest move of an atom taken as 0.1 Å, the first-order changes of length include 0.00 to +0.09 Å for Si–N (1.74 to 1.82 Å long, and changing most at 1.82), −0.08 to −0.03 Å for Li–N (2.11 to 2.18 Å long, and changing most at 2.13), +0.09 Å for Mg–N (2.19 Å long) and −0.04 to +0.05 Å for Ca–N (2.42 to 2.53 Å long, and changing most at 2.53).", "For the three strongest lines, the sites with at least 15% of the kinetic energy are: N2 (52%) and Si (34%) in the Ag line at 601 cm⁻¹; N2 (71%) and Si (28%) in the Ag line at 839 cm⁻¹; N2 (61%) and Si (37%) in the Bg line at 788 cm⁻¹. An element's sites are numbered in the structure's order.", "A separate calculation of its harmonic spectrum, by frozen waves, found no imaginary mode at its own wavevectors."]}, "run_times": {"this_property": ["r²SCAN DFPT Γ-point phonons, permittivity and Born charges with their ground state (15 atoms, 60 k-points, further k-points of its own for the field's response): 26 s on 16 vCPUs (AMD EPYC).", "r²SCAN DFPT Γ-point phonons with their ground state (15 atoms, 240 k-points): 39 s on 16 vCPUs (AMD EPYC).", "r²SCAN DFPT Raman tensors and χ⁽²⁾ with their ground state (15 atoms, 3×3×3 k-mesh, 4×4×4 k-mesh for the density and further k-points of its own for the field's response): 96 s on 16 vCPUs (Intel Xeon).", "Together these used 43 vCPU-minutes."]}}